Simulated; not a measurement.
{"material": "amorphous Hf₀.₇Nb₀.₃O₁.₅₆N₀.₃₉ on GaN", "family": "amorphous insulators on GaN and silicon carbide", "design": {"channel": "GaN", "host": "Hf", "guest": "Nb", "share": 0.3, "nitrogen": 0.2}, "what": "one periodic stack of amorphous Hf₀.₇Nb₀.₃O₁.₅₆N₀.₃₉ and GaN(0001), with two interfaces", "formula": "Ga120Hf25Nb11H18N135O64", "method": "Quenched from the melt with the learned potential PET-MAD, and partly relaxed in r²SCAN with the channel's inner planes held. The barriers use this stack's line-up, HSE06 edges for the channel, and dielectric-dependent PBE0 edges for the vibrating glass. The channel is two mirrored halves, whose backs are capped with hydrogen and face each other across a gap.", "check_against_measurements": {"summary": "Barriers for holes were compared with 18 photoemission values from three groups, mostly of simple oxides on GaN. A change of insulator within one group's values was 0.63 eV off, against 1.03 eV for predicting no change, but among the metal oxides alone it was hardly better than predicting no change. Barriers for electrons failed the same check (1.6 eV off, no better than no change), and oxynitrides, the interface's own dipole and the other properties are unchecked.", "properties": {"barrier for holes": {"bar": "missed, with an error in a change of 0.63 eV, where 0.5 was allowed and predicting no change gives 1.03", "least_change_taken_as_resolved": "0.65 eV"}}, "failed": {"barrier for electrons": "an error in a change of 1.63 eV, against a bar of 0.50 and 1.60 for predicting no change"}}, "known_limit": "Against 12 measured cases on GaN and SiC, ten of this method's conduction edges were within about 0.8 eV, as often high as low. MgO's was about 3 eV too low, and that of an oxide of Al and Ti 1.5 eV too high. So a change in the barrier for electrons between insulators was no better than predicting none.", "caveats": ["By our own rule, a cell is partly crystallised if its cations' strongest Bragg peak is over half a perfect crystal's. Glassy ones have 0.15 to 0.4 of it, and some lie between.", "The hybrid's gaps of these glasses can miss those of real films by about 2 eV either way. Silica's is 9.9 eV against a measured 8.9 (Afanas'ev and Stesmans, 2000), and MgO's barriers on GaN are 2.3 eV for holes and 0.1 for electrons, against a measured 1.2 and 2.8 (Supardan and colleagues, 2019)."], "against_photoemission": "This very pair wasn't compared. In the check's HfO₂ on GaN, the barrier for holes is 0.31 eV above the median of 2 series of measurements (whose values span 1.3 eV). Nitrogen moves the valence edge, and this design may miss by another amount.", "quench_ps": 13.8, "partly_crystallised": false, "strongest_bragg_peak_of_the_cations": 0.247, "barriers_ev": {"electrons": 0.363, "holes": 0.588}, "r2scan_gap_at_one_k_point_ev": 2.261, "largest_force_left_ev_angstrom": 0.287, "structure_from_learned_potential": {"lattice_angstrom": [[9.567, 5.524, 0.0], [-9.567, 5.524, 0.0], [0.0, 0.0, 44.904]], "sites_fractional": [["Ga", 0.9992, 0.5007, 0.6243], ["Ga", 0.1654, 0.8339, 0.6249], ["Ga", 0.9969, 0.9976, 0.6245], ["Ga", 0.1668, 0.3347, 0.6245], ["Ga", 0.3299, 0.6644, 0.6251], ["Ga", 0.3307, 0.1649, 0.6249], ["Ga", 0.4997, 0.5004, 0.6262], ["Ga", 0.6647, 0.8286, 0.6253], ["Ga", 0.5001, 0.0003, 0.6244], ["Ga", 0.6639, 0.3309, 0.6218], ["Ga", 0.832, 0.6657, 0.6252], ["Ga", 0.8332, 0.1651, 0.6241], ["N", 0.1655, 0.6671, 0.6105], ["N", 0.3316, 0.9996, 0.6102], ["N", 0.1637, 0.1654, 0.6108], ["N", 0.3333, 0.5005, 0.6106], ["N", 0.4982, 0.8306, 0.6116], ["N", 0.4958, 0.3322, 0.6109], ["N", 0.6659, 0.6644, 0.6103], ["N", 0.8307, 0.9956, 0.6101], ["N", 0.6669, 0.1653, 0.6098], ["N", 0.833, 0.4999, 0.6098], ["N", 0.9988, 0.8325, 0.6105], ["N", 0.0003, 0.3348, 0.6109], ["Ga", 0.1667, 0.6669, 0.5671], ["Ga", 0.333, 0.9999, 0.567], ["Ga", 0.1662, 0.1663, 0.5672], ["Ga", 0.3337, 0.5003, 0.5673], ["Ga", 0.4999, 0.8327, 0.5675], ["Ga", 0.4988, 0.3335, 0.5671], ["Ga", 0.6666, 0.6664, 0.5672], ["Ga", 0.8329, 0.9989, 0.567], ["Ga", 0.6668, 0.1661, 0.5666], ["Ga", 0.834, 0.5008, 0.5667], ["Ga", 0.9998, 0.8331, 0.5671], ["Ga", 0.0002, 0.3337, 0.5671], ["N", 0.0, 0.5, 0.5527], ["N", 0.1667, 0.8333, 0.5527], ["N", 0.0, 0.0, 0.5527], ["N", 0.1667, 0.3333, 0.5527], ["N", 0.3333, 0.6667, 0.5527], ["N", 0.3333, 0.1667, 0.5527], ["N", 0.5, 0.5, 0.5527], ["N", 0.6667, 0.8333, 0.5527], ["N", 0.5, 0.0, 0.5527], ["N", 0.6667, 0.3333, 0.5527], ["N", 0.8333, 0.6667, 0.5527], ["N", 0.8333, 0.1667, 0.5527], ["Ga", 0.0, 0.5, 0.5092], ["Ga", 0.1667, 0.8333, 0.5092], ["Ga", 0.0, 0.0, 0.5092], ["Ga", 0.1667, 0.3333, 0.5092], ["Ga", 0.3333, 0.6667, 0.5092], ["Ga", 0.3333, 0.1667, 0.5092], ["Ga", 0.5, 0.5, 0.5092], ["Ga", 0.6667, 0.8333, 0.5092], ["Ga", 0.5, 0.0, 0.5092], ["Ga", 0.6667, 0.3333, 0.5092], ["Ga", 0.8333, 0.6667, 0.5092], ["Ga", 0.8333, 0.1667, 0.5092], ["N", 0.1667, 0.6667, 0.4949], ["N", 0.3333, 1.0, 0.4949], ["N", 0.1667, 0.1667, 0.4949], ["N", 0.3333, 0.5, 0.4949], ["N", 0.5, 0.8333, 0.4949], ["N", 0.5, 0.3333, 0.4949], ["N", 0.6667, 0.6667, 0.4949], ["N", 0.8333, 1.0, 0.4949], ["N", 0.6667, 0.1667, 0.4949], ["N", 0.8333, 0.5, 0.4949], ["N", 0.0, 0.8333, 0.4949], ["N", 1.0, 0.3333, 0.4949], ["Ga", 0.1667, 0.6667, 0.4513], ["Ga", 0.3333, 1.0, 0.4513], ["Ga", 0.1667, 0.1667, 0.4513], ["Ga", 0.3333, 0.5, 0.4513], ["Ga", 0.5, 0.8333, 0.4513], ["Ga", 0.5, 0.3333, 0.4513], ["Ga", 0.6667, 0.6667, 0.4513], ["Ga", 0.8333, 1.0, 0.4513], ["Ga", 0.6667, 0.1667, 0.4513], ["Ga", 0.8333, 0.5, 0.4513], ["Ga", 0.0, 0.8333, 0.4513], ["Ga", 1.0, 0.3333, 0.4513], ["N", 0.0, 0.5, 0.4371], ["N", 0.1667, 0.8333, 0.4371], ["N", 0.0, 0.0, 0.4371], ["N", 0.1667, 0.3333, 0.4371], ["N", 0.3333, 0.6667, 0.4371], ["N", 0.3333, 0.1667, 0.4371], ["N", 0.5, 0.5, 0.4371], ["N", 0.6667, 0.8333, 0.4371], ["N", 0.5, 0.0, 0.4371], ["N", 0.6667, 0.3333, 0.4371], ["N", 0.8333, 0.6667, 0.4371], ["N", 0.8333, 0.1667, 0.4371], ["Ga", 0.0, 0.5, 0.3935], ["Ga", 0.1667, 0.8333, 0.3935], ["Ga", 0.0, 0.0, 0.3935], ["Ga", 0.1667, 0.3333, 0.3935], ["Ga", 0.3333, 0.6667, 0.3935], ["Ga", 0.3333, 0.1667, 0.3935], ["Ga", 0.5, 0.5, 0.3935], ["Ga", 0.6667, 0.8333, 0.3935], ["Ga", 0.5, 0.0, 0.3935], ["Ga", 0.6667, 0.3333, 0.3935], ["Ga", 0.8333, 0.6667, 0.3935], ["Ga", 0.8333, 0.1667, 0.3935], ["N", 0.1667, 0.6667, 0.3792], ["N", 0.3333, 1.0, 0.3792], ["N", 0.1667, 0.1667, 0.3792], ["N", 0.3333, 0.5, 0.3792], ["N", 0.5, 0.8333, 0.3792], ["N", 0.5, 0.3333, 0.3792], ["N", 0.6667, 0.6667, 0.3792], ["N", 0.8333, 1.0, 0.3792], ["N", 0.6667, 0.1667, 0.3792], ["N", 0.8333, 0.5, 0.3792], ["N", 0.0, 0.8333, 0.3792], ["N", 1.0, 0.3333, 0.3792], ["H", 0.3333, 1.0, 0.3565], ["H", 0.1667, 0.1667, 0.3565], ["H", 0.3333, 0.5, 0.3565], ["H", 0.5, 0.8333, 0.3565], ["H", 0.6667, 0.6667, 0.3565], ["H", 0.6667, 0.1667, 0.3565], ["H", 0.8333, 0.5, 0.3565], ["H", 0.0, 0.8333, 0.3565], ["H", 1.0, 0.3333, 0.3565], ["Ga", 0.0015, 0.5017, 0.9998], ["Ga", 0.1635, 0.836, 0.0021], ["Ga", 0.9993, 0.0048, 0.9998], ["Ga", 0.1675, 0.3359, 0.0021], ["Ga", 0.3328, 0.6728, 0.9985], ["Ga", 0.3328, 0.1716, 0.0004], ["Ga", 0.5019, 0.5067, 0.0003], ["Ga", 0.6694, 0.8386, 0.0029], ["Ga", 0.5015, 0.005, 0.0024], ["Ga", 0.6662, 0.3343, 0.9978], ["Ga", 0.8319, 0.6704, 0.9982], ["Ga", 0.8358, 0.1732, 0.0029], ["N", 0.1647, 0.669, 0.0144], ["N", 0.332, 0.0035, 0.0141], ["N", 0.1667, 0.1683, 0.0149], ["N", 0.3351, 0.5069, 0.0139], ["N", 0.4997, 0.8362, 0.0148], ["N", 0.5025, 0.3387, 0.0135], ["N", 0.6682, 0.6697, 0.0145], ["N", 0.8354, 0.0045, 0.0158], ["N", 0.667, 0.1734, 0.0156], ["N", 0.8327, 0.5025, 0.0124], ["N", 0.9962, 0.8349, 0.0145], ["N", 0.0042, 0.3404, 0.0159], ["Ga", 0.1664, 0.6663, 0.0578], ["Ga", 0.3331, 0.0006, 0.058], ["Ga", 0.1664, 0.1663, 0.0581], ["Ga", 0.334, 0.5016, 0.0576], ["Ga", 0.4994, 0.8331, 0.0581], ["Ga", 0.5012, 0.3342, 0.0574], ["Ga", 0.6674, 0.6666, 0.058], ["Ga", 0.8343, 0.0006, 0.0586], ["Ga", 0.667, 0.1684, 0.0584], ["Ga", 0.8331, 0.5001, 0.0568], ["Ga", 0.9987, 0.8332, 0.0577], ["Ga", 0.0008, 0.3347, 0.0586], ["N", 0.0, 0.5, 0.0721], ["N", 0.1667, 0.8333, 0.0721], ["N", 0.0, 0.0, 0.0721], ["N", 0.1667, 0.3333, 0.0721], ["N", 0.3333, 0.6667, 0.0721], ["N", 0.3333, 0.1667, 0.0721], ["N", 0.5, 0.5, 0.0721], ["N", 0.6667, 0.8333, 0.0721], ["N", 0.5, 0.0, 0.0721], ["N", 0.6667, 0.3333, 0.0721], ["N", 0.8333, 0.6667, 0.0721], ["N", 0.8333, 0.1667, 0.0721], ["Ga", 0.0, 0.5, 0.1157], ["Ga", 0.1667, 0.8333, 0.1157], ["Ga", 0.0, 0.0, 0.1157], ["Ga", 0.1667, 0.3333, 0.1157], ["Ga", 0.3333, 0.6667, 0.1157], ["Ga", 0.3333, 0.1667, 0.1157], ["Ga", 0.5, 0.5, 0.1157], ["Ga", 0.6667, 0.8333, 0.1157], ["Ga", 0.5, 0.0, 0.1157], ["Ga", 0.6667, 0.3333, 0.1157], ["Ga", 0.8333, 0.6667, 0.1157], ["Ga", 0.8333, 0.1667, 0.1157], ["N", 0.1667, 0.6667, 0.1299], ["N", 0.3333, 1.0, 0.1299], ["N", 0.1667, 0.1667, 0.1299], ["N", 0.3333, 0.5, 0.1299], ["N", 0.5, 0.8333, 0.1299], ["N", 0.5, 0.3333, 0.1299], ["N", 0.6667, 0.6667, 0.1299], ["N", 0.8333, 1.0, 0.1299], ["N", 0.6667, 0.1667, 0.1299], ["N", 0.8333, 0.5, 0.1299], ["N", 0.0, 0.8333, 0.1299], ["N", 1.0, 0.3333, 0.1299], ["Ga", 0.1667, 0.6667, 0.1735], ["Ga", 0.3333, 1.0, 0.1735], ["Ga", 0.1667, 0.1667, 0.1735], ["Ga", 0.3333, 0.5, 0.1735], ["Ga", 0.5, 0.8333, 0.1735], ["Ga", 0.5, 0.3333, 0.1735], ["Ga", 0.6667, 0.6667, 0.1735], ["Ga", 0.8333, 1.0, 0.1735], ["Ga", 0.6667, 0.1667, 0.1735], ["Ga", 0.8333, 0.5, 0.1735], ["Ga", 0.0, 0.8333, 0.1735], ["Ga", 1.0, 0.3333, 0.1735], ["N", 0.0, 0.5, 0.1878], ["N", 0.1667, 0.8333, 0.1878], ["N", 0.0, 0.0, 0.1878], ["N", 0.1667, 0.3333, 0.1878], ["N", 0.3333, 0.6667, 0.1878], ["N", 0.3333, 0.1667, 0.1878], ["N", 0.5, 0.5, 0.1878], ["N", 0.6667, 0.8333, 0.1878], ["N", 0.5, 0.0, 0.1878], ["N", 0.6667, 0.3333, 0.1878], ["N", 0.8333, 0.6667, 0.1878], ["N", 0.8333, 0.1667, 0.1878], ["Ga", 0.0, 0.5, 0.2314], ["Ga", 0.1667, 0.8333, 0.2314], ["Ga", 0.0, 0.0, 0.2314], ["Ga", 0.1667, 0.3333, 0.2314], ["Ga", 0.3333, 0.6667, 0.2314], ["Ga", 0.3333, 0.1667, 0.2314], ["Ga", 0.5, 0.5, 0.2314], ["Ga", 0.6667, 0.8333, 0.2314], ["Ga", 0.5, 0.0, 0.2314], ["Ga", 0.6667, 0.3333, 0.2314], ["Ga", 0.8333, 0.6667, 0.2314], ["Ga", 0.8333, 0.1667, 0.2314], ["N", 0.1667, 0.6667, 0.2456], ["N", 0.3333, 1.0, 0.2456], ["N", 0.1667, 0.1667, 0.2456], ["N", 0.3333, 0.5, 0.2456], ["N", 0.5, 0.8333, 0.2456], ["N", 0.5, 0.3333, 0.2456], ["N", 0.6667, 0.6667, 0.2456], ["N", 0.8333, 1.0, 0.2456], ["N", 0.6667, 0.1667, 0.2456], ["N", 0.8333, 0.5, 0.2456], ["N", 0.0, 0.8333, 0.2456], ["N", 1.0, 0.3333, 0.2456], ["H", 0.3333, 1.0, 0.2683], ["H", 0.1667, 0.1667, 0.2683], ["H", 0.3333, 0.5, 0.2683], ["H", 0.5, 0.8333, 0.2683], ["H", 0.6667, 0.6667, 0.2683], ["H", 0.6667, 0.1667, 0.2683], ["H", 0.8333, 0.5, 0.2683], ["H", 0.0, 0.8333, 0.2683], ["H", 1.0, 0.3333, 0.2683], ["O", 0.8435, 0.146, 0.6636], ["N", 0.7938, 0.3497, 0.7202], ["O", 0.7663, 0.6073, 0.7795], ["O", 0.9919, 0.514, 0.6667], ["O", 0.0626, 0.0826, 0.8843], ["N", 0.8349, 0.8242, 0.9013], ["Nb", 0.6499, 0.6516, 0.6943], ["Hf", 0.0024, 0.3146, 0.9361], ["N", 0.8317, 0.6605, 0.6677], ["Hf", 0.8291, 0.5091, 0.7537], ["O", 0.2127, 0.5614, 0.7215], ["N", 0.8233, 0.6722, 0.9546], ["Hf", 0.6819, 0.0254, 0.9399], ["O", 0.2893, 0.7147, 0.8935], ["N", 0.313, 0.7085, 0.9579], ["N", 0.4741, 0.1335, 0.728], ["O", 0.5267, 0.038, 0.9618], ["Hf", 0.8337, 0.4975, 0.9322], ["O", 0.8809, 0.9104, 0.7831], ["Nb", 0.442, 0.6959, 0.8101], ["O", 0.6742, 0.0389, 0.7172], ["O", 0.1513, 0.495, 0.8577], ["O", 0.1251, 0.1217, 0.7684], ["Hf", 0.3399, 0.5646, 0.8827], ["O", 0.5253, 0.5826, 0.8007], ["Hf", 0.5892, 0.2373, 0.8133], ["O", 0.8721, 0.96, 0.8393], ["O", 0.585, 0.8418, 0.9095], ["O", 0.7176, 0.5392, 0.7171], ["N", 0.4298, 0.2786, 0.9035], ["Hf", 0.9836, 0.824, 0.6931], ["O", 0.3513, 0.1997, 0.9593], ["O", 0.2746, 0.5046, 0.7965], ["O", 0.9985, 0.6589, 0.7146], ["O", 0.8977, 0.3838, 0.9049], ["O", 0.9813, 0.1576, 0.8038], ["O", 0.6933, 0.0078, 0.8612], ["N", 0.184, 0.9505, 0.7934], ["O", 0.7819, 0.1155, 0.7695], ["Nb", 0.2327, 0.7704, 0.9322], ["Nb", 0.8679, 0.998, 0.8811], ["Hf", 0.8634, 0.6919, 0.8685], ["N", 0.0311, 0.6967, 0.905], ["O", 0.9946, 0.4873, 0.9571], ["O", 0.746, 0.2085, 0.8256], ["Nb", 0.0939, 0.6245, 0.8677], ["O", 0.7272, 0.5296, 0.899], ["Hf", 0.1408, 0.272, 0.8637], ["O", 0.1959, 0.1874, 0.8278], ["O", 0.6954, 0.3213, 0.7752], ["O", 0.8252, 0.8349, 0.7123], ["O", 0.1882, 0.3358, 0.6657], ["O", 0.4023, 0.2871, 0.7728], ["Hf", 0.335, 0.5005, 0.695], ["Hf", 0.3035, 0.0989, 0.7571], ["O", 0.353, 0.9528, 0.9142], ["O", 0.6761, 0.3447, 0.6629], ["Nb", 0.0435, 0.0012, 0.8072], ["Hf", 0.7709, 0.2321, 0.8738], ["O", 0.6722, 0.8469, 0.9613], ["Hf", 0.7468, 0.7278, 0.8064], ["O", 0.665, 0.3409, 0.9543], ["O", 0.683, 0.6245, 0.8484], ["O", 0.9797, 0.1236, 0.7176], ["N", 0.5066, 0.5273, 0.6679], ["O", 0.9175, 0.5513, 0.8526], ["O", 0.4965, 0.5546, 0.9032], ["Hf", 0.1785, 0.566, 0.7649], ["O", 0.4924, 0.0097, 0.6644], ["Nb", 0.9757, 0.1692, 0.7593], ["O", 0.448, 0.006, 0.843], ["Nb", 0.1745, 0.6891, 0.692], ["O", 0.0606, 0.3542, 0.7592], ["N", 0.2018, 0.3793, 0.9051], ["O", 0.4533, 0.0719, 0.7878], ["O", 0.3564, 0.4346, 0.8525], ["N", 0.6149, 0.1147, 0.9047], ["O", 0.2826, 0.3266, 0.7182], ["Hf", 0.7968, 0.0001, 0.6919], ["O", 0.1427, 0.8381, 0.96], ["O", 0.509, 0.6351, 0.7198], ["O", 0.5028, 0.5264, 0.9583], ["O", 0.9993, 0.9932, 0.6672], ["O", 0.0115, 0.5706, 0.7733], ["Hf", 0.3476, 0.3615, 0.9338], ["N", 0.3313, 0.763, 0.7892], ["Hf", 0.984, 0.8425, 0.935], ["Nb", 0.6597, 0.1796, 0.7382], ["O", 0.1778, 0.0132, 0.7169], ["O", 0.2929, 0.6387, 0.6669], ["O", 0.6524, 0.3137, 0.8601], ["O", 0.9444, 0.2176, 0.8594], ["O", 0.63, 0.8463, 0.804], ["Hf", 0.4813, 0.1608, 0.9302], ["O", 0.4428, 0.7331, 0.8506], ["O", 0.8608, 0.1191, 0.9106], ["O", 0.1704, 0.3326, 0.9609], ["O", 0.3109, 0.148, 0.6667], ["N", 0.1659, 0.8303, 0.6679], ["Hf", 0.165, 0.1728, 0.6915], ["O", 0.0012, 0.9934, 0.9592], ["N", 0.8455, 0.1817, 0.9621], ["O", 0.6745, 0.8233, 0.6672], ["O", 0.9457, 0.7998, 0.8289], ["Hf", 0.5475, 0.4174, 0.8712], ["Nb", 0.815, 0.476, 0.6856], ["Hf", 0.6496, 0.7019, 0.9307], ["O", 0.1877, 0.7774, 0.8432], ["Hf", 0.492, 0.9253, 0.8814], ["O", 0.4978, 0.3435, 0.8276], ["Nb", 0.3115, 0.9038, 0.8111], ["Hf", 0.3595, 0.0137, 0.691], ["O", 0.2986, 0.8322, 0.7163], ["Hf", 0.3551, 0.3705, 0.8053], ["Hf", 0.7787, 0.0537, 0.8146]]}, "structure_after_r2scan": {"lattice_angstrom": [[9.567, 5.524, 0.0], [-9.567, 5.524, 0.0], [0.0, 0.0, 44.904]], "sites_fractional": [["Ga", 0.9989, 0.4978, 0.6244], ["Ga", 0.1657, 0.8307, 0.6249], ["Ga", 0.997, 0.9949, 0.6244], ["Ga", 0.1675, 0.3322, 0.6244], ["Ga", 0.3297, 0.6612, 0.6251], ["Ga", 0.3309, 0.1624, 0.6244], ["Ga", 0.5005, 0.4988, 0.6262], ["Ga", 0.6651, 0.8266, 0.6254], ["Ga", 0.5009, 0.998, 0.6237], ["Ga", 0.6649, 0.3292, 0.6218], ["Ga", 0.8317, 0.6624, 0.6256], ["Ga", 0.8333, 0.1626, 0.6243], ["N", 0.1656, 0.6639, 0.6104], ["N", 0.332, 0.9972, 0.6099], ["N", 0.1638, 0.1631, 0.6107], ["N", 0.3337, 0.4982, 0.6105], ["N", 0.4983, 0.8276, 0.6115], ["N", 0.4967, 0.3305, 0.6108], ["N", 0.6666, 0.6629, 0.6104], ["N", 0.8309, 0.9935, 0.6102], ["N", 0.6679, 0.1639, 0.6097], ["N", 0.8335, 0.4978, 0.6097], ["N", 0.9988, 0.8299, 0.6106], ["N", 0.0006, 0.3322, 0.611], ["Ga", 0.1668, 0.6666, 0.5671], ["Ga", 0.3329, 0.9996, 0.5669], ["Ga", 0.1661, 0.1661, 0.5671], ["Ga", 0.3338, 0.5001, 0.5673], ["Ga", 0.4999, 0.8322, 0.5675], ["Ga", 0.499, 0.3335, 0.5671], ["Ga", 0.6669, 0.6663, 0.5673], ["Ga", 0.8329, 0.9986, 0.5671], ["Ga", 0.667, 0.1661, 0.5666], ["Ga", 0.834, 0.5008, 0.5667], ["Ga", 0.9997, 0.8327, 0.5673], ["Ga", 0.0003, 0.3335, 0.5672], ["N", 0.0, 0.5, 0.5527], ["N", 0.1667, 0.8333, 0.5527], ["N", 0.0, 0.0, 0.5527], ["N", 0.1667, 0.3333, 0.5527], ["N", 0.3333, 0.6667, 0.5527], ["N", 0.3333, 0.1667, 0.5527], ["N", 0.5, 0.5, 0.5527], ["N", 0.6667, 0.8333, 0.5527], ["N", 0.5, 0.0, 0.5527], ["N", 0.6667, 0.3333, 0.5527], ["N", 0.8333, 0.6667, 0.5527], ["N", 0.8333, 0.1667, 0.5527], ["Ga", 0.0, 0.5, 0.5092], ["Ga", 0.1667, 0.8333, 0.5092], ["Ga", 0.0, 0.0, 0.5092], ["Ga", 0.1667, 0.3333, 0.5092], ["Ga", 0.3333, 0.6667, 0.5092], ["Ga", 0.3333, 0.1667, 0.5092], ["Ga", 0.5, 0.5, 0.5092], ["Ga", 0.6667, 0.8333, 0.5092], ["Ga", 0.5, 0.0, 0.5092], ["Ga", 0.6667, 0.3333, 0.5092], ["Ga", 0.8333, 0.6667, 0.5092], ["Ga", 0.8333, 0.1667, 0.5092], ["N", 0.1667, 0.6667, 0.4949], ["N", 0.3333, 1.0, 0.4949], ["N", 0.1667, 0.1667, 0.4949], ["N", 0.3333, 0.5, 0.4949], ["N", 0.5, 0.8333, 0.4949], ["N", 0.5, 0.3333, 0.4949], ["N", 0.6667, 0.6667, 0.4949], ["N", 0.8333, 1.0, 0.4949], ["N", 0.6667, 0.1667, 0.4949], ["N", 0.8333, 0.5, 0.4949], ["N", 0.0, 0.8333, 0.4949], ["N", 1.0, 0.3333, 0.4949], ["Ga", 0.1667, 0.6667, 0.4513], ["Ga", 0.3333, 1.0, 0.4513], ["Ga", 0.1667, 0.1667, 0.4513], ["Ga", 0.3333, 0.5, 0.4513], ["Ga", 0.5, 0.8333, 0.4513], ["Ga", 0.5, 0.3333, 0.4513], ["Ga", 0.6667, 0.6667, 0.4513], ["Ga", 0.8333, 1.0, 0.4513], ["Ga", 0.6667, 0.1667, 0.4513], ["Ga", 0.8333, 0.5, 0.4513], ["Ga", 0.0, 0.8333, 0.4513], ["Ga", 1.0, 0.3333, 0.4513], ["N", 0.0, 0.5, 0.4371], ["N", 0.1667, 0.8333, 0.4371], ["N", 0.0, 0.0, 0.4371], ["N", 0.1667, 0.3333, 0.4371], ["N", 0.3333, 0.6667, 0.4371], ["N", 0.3333, 0.1667, 0.4371], ["N", 0.5, 0.5, 0.4371], ["N", 0.6667, 0.8333, 0.4371], ["N", 0.5, 0.0, 0.4371], ["N", 0.6667, 0.3333, 0.4371], ["N", 0.8333, 0.6667, 0.4371], ["N", 0.8333, 0.1667, 0.4371], ["Ga", 0.0, 0.5, 0.3935], ["Ga", 0.1667, 0.8333, 0.3935], ["Ga", 0.0, 0.0, 0.3935], ["Ga", 0.1667, 0.3333, 0.3935], ["Ga", 0.3333, 0.6667, 0.3935], ["Ga", 0.3333, 0.1667, 0.3935], ["Ga", 0.5, 0.5, 0.3935], ["Ga", 0.6667, 0.8333, 0.3935], ["Ga", 0.5, 0.0, 0.3935], ["Ga", 0.6667, 0.3333, 0.3935], ["Ga", 0.8333, 0.6667, 0.3935], ["Ga", 0.8333, 0.1667, 0.3935], ["N", 0.1667, 0.6667, 0.3792], ["N", 0.3333, 1.0, 0.3792], ["N", 0.1667, 0.1667, 0.3792], ["N", 0.3333, 0.5, 0.3792], ["N", 0.5, 0.8333, 0.3792], ["N", 0.5, 0.3333, 0.3792], ["N", 0.6667, 0.6667, 0.3792], ["N", 0.8333, 1.0, 0.3792], ["N", 0.6667, 0.1667, 0.3792], ["N", 0.8333, 0.5, 0.3792], ["N", 0.0, 0.8333, 0.3792], ["N", 1.0, 0.3333, 0.3792], ["H", 0.3333, 1.0, 0.3565], ["H", 0.1667, 0.1667, 0.3565], ["H", 0.3333, 0.5, 0.3565], ["H", 0.5, 0.8333, 0.3565], ["H", 0.6667, 0.6667, 0.3565], ["H", 0.6667, 0.1667, 0.3565], ["H", 0.8333, 0.5, 0.3565], ["H", 0.0, 0.8333, 0.3565], ["H", 1.0, 0.3333, 0.3565], ["Ga", 0.0023, 0.5009, 0.9993], ["Ga", 0.1628, 0.8352, 0.0009], ["Ga", 0.9987, 0.0029, 0.9999], ["Ga", 0.1684, 0.336, 0.002], ["Ga", 0.3332, 0.6723, 0.9988], ["Ga", 0.3329, 0.1699, 0.0002], ["Ga", 0.5016, 0.5038, 0.001], ["Ga", 0.6681, 0.8362, 0.0024], ["Ga", 0.5017, 0.0038, 0.0021], ["Ga", 0.6666, 0.3336, 0.9975], ["Ga", 0.8333, 0.6703, 0.9967], ["Ga", 0.8357, 0.1718, 0.0021], ["N", 0.1645, 0.669, 0.0141], ["N", 0.3318, 0.0017, 0.0138], ["N", 0.1669, 0.1677, 0.0147], ["N", 0.3357, 0.5065, 0.0142], ["N", 0.5002, 0.8358, 0.0149], ["N", 0.5026, 0.3362, 0.0137], ["N", 0.6691, 0.6688, 0.0142], ["N", 0.8341, 0.0024, 0.0155], ["N", 0.6674, 0.1727, 0.0153], ["N", 0.8334, 0.5017, 0.0119], ["N", 0.9968, 0.8341, 0.0142], ["N", 0.004, 0.3391, 0.0155], ["Ga", 0.1662, 0.6665, 0.0576], ["Ga", 0.3328, 0.0002, 0.0578], ["Ga", 0.1664, 0.1663, 0.058], ["Ga", 0.3339, 0.5015, 0.0577], ["Ga", 0.4996, 0.8332, 0.0581], ["Ga", 0.5012, 0.3337, 0.0574], ["Ga", 0.6679, 0.6669, 0.0577], ["Ga", 0.8339, 0.0004, 0.0583], ["Ga", 0.667, 0.1684, 0.0581], ["Ga", 0.8331, 0.5003, 0.0565], ["Ga", 0.9987, 0.8328, 0.0574], ["Ga", 0.0007, 0.3347, 0.0584], ["N", 0.0, 0.5, 0.0721], ["N", 0.1667, 0.8333, 0.0721], ["N", 0.0, 0.0, 0.0721], ["N", 0.1667, 0.3333, 0.0721], ["N", 0.3333, 0.6667, 0.0721], ["N", 0.3333, 0.1667, 0.0721], ["N", 0.5, 0.5, 0.0721], ["N", 0.6667, 0.8333, 0.0721], ["N", 0.5, 0.0, 0.0721], ["N", 0.6667, 0.3333, 0.0721], ["N", 0.8333, 0.6667, 0.0721], ["N", 0.8333, 0.1667, 0.0721], ["Ga", 0.0, 0.5, 0.1157], ["Ga", 0.1667, 0.8333, 0.1157], ["Ga", 0.0, 0.0, 0.1157], ["Ga", 0.1667, 0.3333, 0.1157], ["Ga", 0.3333, 0.6667, 0.1157], ["Ga", 0.3333, 0.1667, 0.1157], ["Ga", 0.5, 0.5, 0.1157], ["Ga", 0.6667, 0.8333, 0.1157], ["Ga", 0.5, 0.0, 0.1157], ["Ga", 0.6667, 0.3333, 0.1157], ["Ga", 0.8333, 0.6667, 0.1157], ["Ga", 0.8333, 0.1667, 0.1157], ["N", 0.1667, 0.6667, 0.1299], ["N", 0.3333, 1.0, 0.1299], ["N", 0.1667, 0.1667, 0.1299], ["N", 0.3333, 0.5, 0.1299], ["N", 0.5, 0.8333, 0.1299], ["N", 0.5, 0.3333, 0.1299], ["N", 0.6667, 0.6667, 0.1299], ["N", 0.8333, 1.0, 0.1299], ["N", 0.6667, 0.1667, 0.1299], ["N", 0.8333, 0.5, 0.1299], ["N", 0.0, 0.8333, 0.1299], ["N", 1.0, 0.3333, 0.1299], ["Ga", 0.1667, 0.6667, 0.1735], ["Ga", 0.3333, 1.0, 0.1735], ["Ga", 0.1667, 0.1667, 0.1735], ["Ga", 0.3333, 0.5, 0.1735], ["Ga", 0.5, 0.8333, 0.1735], ["Ga", 0.5, 0.3333, 0.1735], ["Ga", 0.6667, 0.6667, 0.1735], ["Ga", 0.8333, 1.0, 0.1735], ["Ga", 0.6667, 0.1667, 0.1735], ["Ga", 0.8333, 0.5, 0.1735], ["Ga", 0.0, 0.8333, 0.1735], ["Ga", 1.0, 0.3333, 0.1735], ["N", 0.0, 0.5, 0.1878], ["N", 0.1667, 0.8333, 0.1878], ["N", 0.0, 0.0, 0.1878], ["N", 0.1667, 0.3333, 0.1878], ["N", 0.3333, 0.6667, 0.1878], ["N", 0.3333, 0.1667, 0.1878], ["N", 0.5, 0.5, 0.1878], ["N", 0.6667, 0.8333, 0.1878], ["N", 0.5, 0.0, 0.1878], ["N", 0.6667, 0.3333, 0.1878], ["N", 0.8333, 0.6667, 0.1878], ["N", 0.8333, 0.1667, 0.1878], ["Ga", 0.0, 0.5, 0.2314], ["Ga", 0.1667, 0.8333, 0.2314], ["Ga", 0.0, 0.0, 0.2314], ["Ga", 0.1667, 0.3333, 0.2314], ["Ga", 0.3333, 0.6667, 0.2314], ["Ga", 0.3333, 0.1667, 0.2314], ["Ga", 0.5, 0.5, 0.2314], ["Ga", 0.6667, 0.8333, 0.2314], ["Ga", 0.5, 0.0, 0.2314], ["Ga", 0.6667, 0.3333, 0.2314], ["Ga", 0.8333, 0.6667, 0.2314], ["Ga", 0.8333, 0.1667, 0.2314], ["N", 0.1667, 0.6667, 0.2456], ["N", 0.3333, 1.0, 0.2456], ["N", 0.1667, 0.1667, 0.2456], ["N", 0.3333, 0.5, 0.2456], ["N", 0.5, 0.8333, 0.2456], ["N", 0.5, 0.3333, 0.2456], ["N", 0.6667, 0.6667, 0.2456], ["N", 0.8333, 1.0, 0.2456], ["N", 0.6667, 0.1667, 0.2456], ["N", 0.8333, 0.5, 0.2456], ["N", 0.0, 0.8333, 0.2456], ["N", 1.0, 0.3333, 0.2456], ["H", 0.3333, 1.0, 0.2683], ["H", 0.1667, 0.1667, 0.2683], ["H", 0.3333, 0.5, 0.2683], ["H", 0.5, 0.8333, 0.2683], ["H", 0.6667, 0.6667, 0.2683], ["H", 0.6667, 0.1667, 0.2683], ["H", 0.8333, 0.5, 0.2683], ["H", 0.0, 0.8333, 0.2683], ["H", 1.0, 0.3333, 0.2683], ["O", 0.8415, 0.1403, 0.6638], ["N", 0.789, 0.3394, 0.7206], ["O", 0.7614, 0.5802, 0.7845], ["O", 0.9913, 0.5068, 0.6665], ["O", 0.0445, 0.0189, 0.8935], ["N", 0.8173, 0.7953, 0.903], ["Nb", 0.6521, 0.6466, 0.6947], ["Hf", 0.0036, 0.3102, 0.9354], ["N", 0.8325, 0.6551, 0.6679], ["Hf", 0.8197, 0.4915, 0.7554], ["O", 0.211, 0.5508, 0.7219], ["N", 0.8262, 0.6706, 0.9534], ["Hf", 0.6831, 0.0191, 0.9397], ["O", 0.297, 0.7018, 0.8954], ["N", 0.3175, 0.7099, 0.9585], ["N", 0.4754, 0.1317, 0.7259], ["O", 0.5279, 0.0333, 0.9615], ["Hf", 0.8368, 0.4982, 0.9323], ["O", 0.8865, 0.8657, 0.7857], ["Nb", 0.4327, 0.6778, 0.8096], ["O", 0.6759, 0.0315, 0.7186], ["O", 0.1384, 0.4933, 0.8591], ["O", 0.1239, 0.101, 0.7664], ["Hf", 0.3172, 0.5301, 0.8808], ["O", 0.515, 0.5612, 0.801], ["Hf", 0.5974, 0.218, 0.816], ["O", 0.8104, 0.8812, 0.8436], ["O", 0.619, 0.8543, 0.9052], ["O", 0.7234, 0.537, 0.7183], ["N", 0.426, 0.2668, 0.9032], ["Hf", 0.986, 0.8182, 0.6936], ["O", 0.3499, 0.1917, 0.9591], ["O", 0.2693, 0.4866, 0.7983], ["O", 0.0035, 0.6555, 0.7139], ["O", 0.9002, 0.3771, 0.9045], ["O", 0.9783, 0.1098, 0.8047], ["O", 0.68, 0.9983, 0.8599], ["N", 0.1909, 0.928, 0.7883], ["O", 0.787, 0.0916, 0.7719], ["Nb", 0.2314, 0.7613, 0.9321], ["Nb", 0.8189, 0.9551, 0.8827], ["Hf", 0.8675, 0.6933, 0.8692], ["N", 0.0327, 0.695, 0.9041], ["O", 0.9993, 0.4864, 0.9567], ["O", 0.7687, 0.2047, 0.8264], ["Nb", 0.1046, 0.6381, 0.8669], ["O", 0.7279, 0.517, 0.8985], ["Hf", 0.1356, 0.1955, 0.8703], ["O", 0.1976, 0.1518, 0.8297], ["O", 0.6955, 0.3021, 0.7759], ["O", 0.8264, 0.8292, 0.7121], ["O", 0.19, 0.3301, 0.6654], ["O", 0.3943, 0.2736, 0.7736], ["Hf", 0.3364, 0.4937, 0.6953], ["Hf", 0.3073, 0.092, 0.7552], ["O", 0.3501, 0.945, 0.9128], ["O", 0.6809, 0.3442, 0.6628], ["Nb", 0.0531, 0.9682, 0.8069], ["Hf", 0.7798, 0.2204, 0.8746], ["O", 0.6621, 0.8358, 0.9606], ["Hf", 0.7225, 0.7009, 0.8074], ["O", 0.6677, 0.3379, 0.954], ["O", 0.6871, 0.6011, 0.8475], ["O", 0.9802, 0.1163, 0.7174], ["N", 0.509, 0.5234, 0.6679], ["O", 0.9358, 0.5719, 0.8488], ["O", 0.483, 0.5438, 0.9046], ["Hf", 0.1721, 0.5438, 0.7653], ["O", 0.4949, 0.0044, 0.6636], ["Nb", 0.9773, 0.1469, 0.7601], ["O", 0.4697, 0.0193, 0.8402], ["Nb", 0.178, 0.6844, 0.6923], ["O", 0.062, 0.3324, 0.7616], ["N", 0.1868, 0.3453, 0.9044], ["O", 0.4664, 0.0612, 0.7851], ["O", 0.3496, 0.4029, 0.8539], ["N", 0.6114, 0.1046, 0.9038], ["O", 0.2858, 0.3191, 0.7175], ["Hf", 0.7969, 0.9955, 0.6922], ["O", 0.1432, 0.8378, 0.9587], ["O", 0.5101, 0.6268, 0.7201], ["O", 0.5019, 0.5124, 0.9594], ["O", 0.9994, 0.9873, 0.6669], ["O", 0.0071, 0.5522, 0.7717], ["Hf", 0.3463, 0.3522, 0.934], ["N", 0.3263, 0.7451, 0.7875], ["Hf", 0.9957, 0.8609, 0.9316], ["Nb", 0.6537, 0.1691, 0.7389], ["O", 0.1796, 0.0058, 0.7154], ["O", 0.2927, 0.6309, 0.6667], ["O", 0.6624, 0.3042, 0.8606], ["O", 0.945, 0.1545, 0.8588], ["O", 0.6218, 0.8283, 0.8021], ["Hf", 0.4814, 0.1515, 0.9298], ["O", 0.4383, 0.7115, 0.8502], ["O", 0.8563, 0.1131, 0.9091], ["O", 0.1743, 0.3372, 0.961], ["O", 0.3103, 0.1417, 0.6658], ["N", 0.1666, 0.8231, 0.6674], ["Hf", 0.165, 0.1664, 0.691], ["O", 0.9964, 0.9914, 0.9594], ["N", 0.8457, 0.1762, 0.9613], ["O", 0.676, 0.8192, 0.6671], ["O", 0.0054, 0.8372, 0.8379], ["Hf", 0.5516, 0.4033, 0.8706], ["Nb", 0.8182, 0.4705, 0.6864], ["Hf", 0.647, 0.6846, 0.9323], ["O", 0.2355, 0.798, 0.8457], ["Hf", 0.4801, 0.917, 0.8792], ["O", 0.4997, 0.3234, 0.8275], ["Nb", 0.3245, 0.8983, 0.8078], ["Hf", 0.3602, 0.0073, 0.6896], ["O", 0.3064, 0.8287, 0.7152], ["Hf", 0.347, 0.3471, 0.8078], ["Hf", 0.7817, 0.0338, 0.8164]]}, "definitions": "The barrier for holes is the channel's valence edge less the insulator's, and that for electrons is the insulator's conduction edge less the channel's. By our own rule, the glass's valence edge passes over one filled level for every 20 anions, which in oxides usually puts it 0.2 to 0.7 eV under the highest, and with nitrogen can put it further. Its conduction edge passes over up to as many empty levels that are spread over fewer than ten atoms.", "run_times": ["r²SCAN and HSE06 on the channel's crystal (4 atoms): 11 s on 16 vCPUs (Intel Xeon).", "melt, quench and vibrations of the glass with PET-MAD, 6 runs (100 atoms): 852 to 2,712 s each on 4 vCPUs (AMD EPYC, Intel Xeon).", "r²SCAN relaxation of the glass in the DFT code, 6 runs (100 atoms): 165 to 1,984 s each on 16 vCPUs (AMD EPYC, Intel Xeon).", "levels of the glass in the DFT code, once with HSE06 and twice with dielectric-dependent PBE0, 6 runs (100 atoms): 348 to 822 s each on 16 vCPUs (AMD EPYC, Intel Xeon).", "melt and quench of the insulator on the channel with PET-MAD, 10 runs (283 atoms): 808 to 1,957 s each on 16 vCPUs (AMD EPYC, Intel Xeon).", "r²SCAN relaxation of the stack in the DFT code, 10 runs (373 atoms): 467 to 1,221 s each on 16 vCPUs (Intel Xeon)."]}